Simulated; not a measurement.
{"formula": "FeSc(AsO4)2", "space_group": "I-4m2", "property": "magnetic ground state among collinear orders", "method": {"name": "r²SCAN+U (U = 2.5 eV on Fe)", "program": "dft", "known_error": "On oxides and halides with a U in our tests, it told rightly whether a magnet has a net moment or is an antiferromagnet in 158 of 184, missed measured ordered moments by 0.3 μB on average, and gave an order to 10 of 11 that really have none. Its competing phases and elements may have used one too. Put on one zero, their energies agreed within 0.13 meV per atom in nine of ten, but about one magnetic run in fifty ended in another state."}, "notes": ["The moments are spins alone, and a site's is that within a sphere whose radius is about 0.4 of its atom's shortest bond.", "A label such as O1 counts that element's sites, in the structure's order.", "In our tests on oxides, the gap in r²SCAN with a U missed measured ones by 0.5 eV on average, and was about as often too wide as too narrow."], "caution": "Some of these results are doubtful; see the notes after them.", "values": {"magnetic_order": "antiferromagnetic", "kind_of_order_is_decided_in_this_method": true, "net_moment_μB_per_formula_unit": 0.0, "site_moments_μB": {"Fe": [4.12, -4.12], "O1": [0.06, -0.06], "O2": [0.05, -0.05]}, "list_of_orders": [{"order": "the ground state's order (spins opposed in half of the Fe–Fe pairs at 5.59 Å, none at 6.11 Å and all at 6.63 Å)", "energy_meV_per_magnetic_atom": -19.2}, {"order": "spins opposed in half of the Fe–Fe pairs at 5.59 Å, all at 6.11 Å and all at 6.63 Å", "energy_meV_per_magnetic_atom": -18.8}, {"order": "spins opposed in half of the Fe–Fe pairs at 5.59 Å, all at 6.11 Å and half at 6.63 Å", "energy_meV_per_magnetic_atom": -9.2}, {"order": "parallel spins", "energy_meV_per_magnetic_atom": 0}, {"order": "spins opposed in all of the Fe–Fe pairs at 5.59 Å, none at 6.11 Å and none at 6.63 Å", "energy_meV_per_magnetic_atom": 0.4}]}, "structure": {"cell": {"a": 6.626, "c": 6.107}, "sites": [["Fe", "2a", 0, 0, 0], ["Sc", "2c", 0, 0.5, 0.25], ["As", "2b", 0, 0, 0.5], ["As", "2d", 0, 0.5, 0.75], ["O", "8i", 0.1871, 0, 0.6855], ["O", "8i", 0.3095, 0, 0.0656]], "relaxed_in": "r²SCAN+U (U = 2.5 eV on Fe)", "starting_structure": "a calculated one from the Alexandria database"}, "ground_state": {"method": "r²SCAN+U", "program": "dft", "energy_above_hull_meV_per_atom": 54}, "notes_on_the_results": {"notes": ["By their coarse meshes of k-points, the list's energies can be several meV off.", "Spins are opposed in half of the Fe–Fe pairs at 5.59 Å and in none at 6.11 Å. The spins form alternating (110) layers, 4.7 Å apart.", "This is the lowest state found from six collinear starts. The list's distances and energies, per Fe, are from rougher runs with fewer k-points, on the structure relaxed from parallel spins. With the full k-points, and relaxed only where that promised a gain, this state lies 19.2 meV per Fe below parallel spins. Relaxing this order promised next to no gain, so its structure is the one to which the parallel start relaxed. The list leaves out the state without moments, which lies at +4681."]}}